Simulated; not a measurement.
{"formula": "Mg3Rh2Cu", "space_group": "P4/mmm", "property": "optical response and colour of a metal", "method": {"name": "r²SCAN", "program": "dft", "known_error": "In our tests on 21 metals, its reflectance near 633 nm missed the measured one by 4 percentage points in the median, but by 19 to 28 in copper, TiN and AuAl₂, and in an earlier test by 38 in VN."}, "notes": ["The spectrum is that of independent particles, without local fields or spin–orbit coupling. The free electrons' damping isn't calculated, but taken as 0.1 eV. The transitions between bands are smeared by 0.1 eV, and their lifetimes, which would smooth peaks and dips, are left out.", "A reflectance is a flat surface's at normal incidence, and the colour is that of its mirror reflection in daylight. They and ε are means over polarisations. The film is free-standing and has that mean ε, and the sunlight is AM1.5G. The sphere is far smaller than the wavelength, and a value for a range is a mean over photon energy.", "The lowest plasmon is taken as the first energy at which ε₁ rises through zero with an ε₂ under 2, or under 5 if that zero is sharp. The strongest peak of energy loss can lie far higher. Over 8 eV ε₁ often grazes zero, so the plasmon can be many eV wide, and another zero could have counted. Its energy hasn't been tested against measurement."], "structure": {"cell": {"a": 3.15, "c": 8.983}, "sites": [["Mg", "1a", 0, 0, 0], ["Mg", "2g", 0, 0, 0.3279], ["Rh", "2h", 0.5, 0.5, 0.1723], ["Cu", "1d", 0.5, 0.5, 0.5]], "relaxed_in": "r²SCAN", "starting_structure": "a calculated one from the Open Quantum Materials Database"}, "values": {"unscreened_plasma_energy_of_free_electrons_eV": 5.36, "least_unscreened_plasma_energy_over_polarisations_eV": 5.2, "polarisation_of_plasmon_and_onset": "none, as they are those of the mean ε", "lowest_plasmon_eV": 14.89, "interband_onset_eV": null, "reflectance_percent": {"450 nm": 57, "550 nm": 63, "633 nm": 66, "650 nm": 66}, "permittivity_at_633_nm": {"ε1": -11, "ε2": 17}, "interband_ε2": {"0.5 eV": 44, "0.75 eV": 40, "1 eV": 47, "1.25 eV": 32, "1.5 eV": 23, "2 eV": 16, "3 eV": 8.4, "5 eV": 4.7}, "plasmonic_quality_−ε1/ε2_at_633_nm": 0.65, "colour_CIELAB": {"L*": 84, "a*": -1, "b*": 6, "C*": 6}, "sunlight_absorbed_by_an_opaque_piece_percent": 32, "daylight_through_a_10_nm_film_percent": 29, "width_of_hyperbolic_range_eV": 0.0, "absorption_of_a_small_sphere_in_water_um2_per_um3": {"400 to 700 nm": 22, "700 to 1350 nm": 4.2}, "mean_interband_ε2_from_800_to_2500_nm": 37}, "ground_state": {"method": "r²SCAN", "program": "dft", "energy_above_hull_meV_per_atom": 29, "magnetic_order": "none"}, "notes_on_the_results": {"notes": ["The free electrons' plasma energy is 5.36 eV (5.2 across c and 5.7 along c). The mean ε₁ first rises through zero at 7.42 eV, but with an ε₂ of 2.3 that is too damped to count as a plasmon. With such a loss a zero counts only if its width is under a fifth of its energy, and this one's width is 3.19 eV. The lowest zero that is sharp, or has little loss, is the plasmon at 14.89 eV. By axis, the lowest plasmons are: none under 8 eV (a zero at 6.79 eV is too damped) across c and 7.61 eV along c.", "Up to 8 eV, the mean ε₂ of the transitions between bands has a local peak of 53 at 0.9 eV. It is already over 1 at 0.3 eV, the lowest energy that is looked at, so no onset is given. A clear window, in which it stays under 1 just above the plasmon, is looked for only where the plasmon lies under 5 eV.", "At 633 nm, depending on the polarisation, it reflects 65% across c and 68% along c, a contrast of 3 points.", "The absorption of a small sphere of it in water has no strong, clear peak between 0.5 and 5 eV, but rises to 118 μm² per μm³ by 5 eV. The sphere's plasmon needs ε₁ near −3.5 and a small ε₂.", "From 6.79 eV to 7.61 eV, ε₁ is negative for one polarisation and positive for another. But to count as hyperbolic it has to be larger in size than ε₂ in both, and no such range is 0.05 eV wide. Within that stretch it comes nearest at 7.47 eV, where ε is 0.20 + 2.4i across c and −0.18 + 2.0i along c.", "The remaining notes are on the crystal's structure and ground state.", "The crystal lies 29 meV per atom above another structure of this formula, one from Alexandria in space group Cmmm."]}, "run_times": {"this_property": ["r²SCAN single point with independent-particle optics (6 atoms, 726 k-points, 363-point k-mesh for the optics, 81 bands, k·p interpolation between the k-points): 45 s on 4 vCPUs (AMD EPYC)."]}}